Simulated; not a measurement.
{"formula": "Cs3Pu4Cl12", "space_group": "Im-3", "property": "magnetic ground state among collinear orders", "method": {"name": "r²SCAN+U (U = 1 eV on Pu)", "program": "dft", "known_error": "Our tests don't give its error for the magnetic order of a compound of Np or Pu, and it can choose the wrong order, or give one to a crystal that really has none."}, "notes": ["The moments are spins alone, and a site's is that within a sphere whose radius is about 0.4 of its atom's shortest bond.", "The values with spin–orbit coupling rest on a further run, with no atom moved and the spins started along c. All the others leave it out. A small change in an actinide's spin doesn't show that the coupling matters little.", "The polarisation is averaged over about 0.1 eV.", "In our tests, r²SCAN+U put plutonium's dihalides, Pu₂Cl₅ and Pu₂Br₅ 40 to 110 meV per atom below mixtures of the metal and the trihalide. That is doubtful, since a study of the phase diagram of Pu and PuCl₃ found no lower chloride (Los Alamos report LADC-5728).", "The moments on plutonium are the spins alone, without the orbital moment, which opposes the spin and is usually as large or larger. The real moments on plutonium, and their order, may be quite different, and in many such metals they vanish. With five 5f electrons plutonium's real moment is about 1 μB at most, and with six it is zero, so a larger spin here doesn't mean a larger real moment."], "caution": "Some of these results are doubtful; see the notes after them.", "values": {"magnetic_order": "ferromagnetic", "kind_of_order_is_decided_in_this_method": true, "net_moment_μB_per_formula_unit": 23.0, "magnetisation_T": 0.38, "site_moments_μB": {"Pu": 5.32}, "spin_polarisation_at_fermi_level_percent": 100, "whole_band_gap_of_the_insulating_spin_eV": 6.15, "with_spin_orbit": {"sizes_of_spin_moments_μB": {"Pu": 5.16}, "net_spin_moment_μB_per_formula_unit": 22.45}, "without_it_on_the_same_k_points": {"sizes_of_spin_moments_μB": {"Pu": 5.32}, "net_spin_moment_μB_per_formula_unit": 23.0}, "list_of_orders": [{"order": "parallel spins", "energy_meV_per_magnetic_atom": 0}, {"order": "spins opposed in 1/3 of the Pu–Pu pairs at 5.60 Å", "energy_meV_per_magnetic_atom": 7.0}, {"order": "spins opposed in half of the Pu–Pu pairs at 5.60 Å", "energy_meV_per_magnetic_atom": 13.2}, {"order": "spins opposed in 2/3 of the Pu–Pu pairs at 5.60 Å", "energy_meV_per_magnetic_atom": 14.2}, {"order": "spins opposed in all of the Pu–Pu pairs at 5.60 Å", "energy_meV_per_magnetic_atom": 29}]}, "structure": {"cell": {"a": 11.208}, "sites": [["Cs", "6b", 0, 0.5, 0.5], ["Pu", "8c", 0.25, 0.25, 0.25], ["Cl", "24g", 0, 0.2374, 0.2826]], "relaxed_in": "r²SCAN+U (U = 1 eV on Pu)", "starting_structure": "a calculated one from the Alexandria database"}, "ground_state": {"method": "r²SCAN+U", "program": "dft", "energy_above_hull_meV_per_atom": 0}, "notes_on_the_results": {"notes": ["By their coarse meshes of k-points, the list's energies can be several meV off.", "The lowest calculated mixture of competing phases rests on the fitted energy of Pu, with which that metal's compounds can be off by 1 eV for each of its atoms. Alloys and other metal-rich compounds of Pu are left out in r²SCAN+U, and one of them might lower the mixture.", "The pairs that Cl bridges at over 140° are Pu–Cl–Pu at 5.60 Å (164°).", "This is the lowest state found from five collinear starts. The list's distances and energies, per Pu, are from rougher runs with fewer k-points, on the structure relaxed from parallel spins. With the two compared states relaxed and with the full k-points, the best other state lies 4.3 meV per Pu higher.", "An order of the f orbitals shifts atoms by up to 0.01 Å, which is averaged out in the structure that is given.", "The electrons with a U may settle in several states, and this is the lowest that a search found in this cell. The orbitals with a U have less symmetry than the starting structure, and the atoms were free to follow.", "It is a half-metal, with its gap in the minority spin.", "The crystal comes out as a metal with its U, which suits insulators: a U favours moments, and an order of charges or orbitals that would open a gap can be missed.", "Spin–orbit coupling takes the ground state's density of states at the Fermi level from 0.63 to 0.82 per eV per atom. So large a change may come from a sharp peak, and is then unreliable."]}}